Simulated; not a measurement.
{"formula": "MgGaAl6", "space_group": "Amm2", "property": "optical response and colour of a metal", "method": {"name": "r²SCAN", "program": "dft", "known_error": "In our tests on 21 metals, its reflectance near 633 nm missed the measured one by 4 percentage points in the median, but by 19 to 28 in copper, TiN and AuAl₂, and in an earlier test by 38 in VN."}, "notes": ["The spectrum is that of independent particles, without local fields or spin–orbit coupling. The free electrons' damping isn't calculated, but taken as 0.1 eV. The transitions between bands are smeared by 0.1 eV, and their lifetimes, which would smooth peaks and dips, are left out.", "A reflectance is a flat surface's at normal incidence, and the colour is that of its mirror reflection in daylight. They and ε are means over polarisations. The film is free-standing and has that mean ε, and the sunlight is AM1.5G. The sphere is far smaller than the wavelength, and a value for a range is a mean over photon energy. The dip is the lowest clear local minimum from 390 to 750 nm, and its place is only rough.", "The lowest plasmon is taken as the first energy at which ε₁ rises through zero with an ε₂ under 2, or under 5 if that zero is sharp. The strongest peak of energy loss can lie far higher. Over 8 eV ε₁ often grazes zero, so the plasmon can be many eV wide, and another zero could have counted. Its energy hasn't been tested against measurement."], "structure": {"cell": {"a": 4.062, "b": 8.113, "c": 8.086}, "sites": [["Mg", "2a", 0, 0, 0], ["Ga", "2b", 0.5, 0, 0.2477], ["Al", "2a", 0, 0, 0.4957], ["Al", "2b", 0.5, 0, 0.7427], ["Al", "4d", 0, 0.2458, 0.7469], ["Al", "4e", 0.5, 0.2437, 0.4951]], "relaxed_in": "r²SCAN", "starting_structure": "a calculated one from the Alexandria database"}, "values": {"unscreened_plasma_energy_of_free_electrons_eV": 9.89, "least_unscreened_plasma_energy_over_polarisations_eV": 9.65, "polarisation_of_plasmon_and_onset": "none, as they are those of the mean ε", "lowest_plasmon_eV": 15.06, "interband_onset_eV": null, "reflectance_percent": {"450 nm": 90, "550 nm": 89, "633 nm": 87, "650 nm": 86}, "permittivity_at_633_nm": {"ε1": -54, "ε2": 36}, "dip_in_reflectance": {"wavelength_nm": 740, "reflectance_percent": 82}, "interband_ε2": {"0.5 eV": 184, "0.75 eV": 143, "1 eV": 60, "1.25 eV": 36, "1.5 eV": 32, "2 eV": 32, "3 eV": 6.9, "5 eV": 1.3}, "plasmonic_quality_−ε1/ε2_at_633_nm": 1.5, "colour_CIELAB": {"L*": 95, "a*": -1, "b*": -1, "C*": 1}, "sunlight_absorbed_by_an_opaque_piece_percent": 11, "daylight_through_a_10_nm_film_percent": 7, "width_of_hyperbolic_range_eV": 0.0, "absorption_of_a_small_sphere_in_water_um2_per_um3": {"400 to 700 nm": 2.9, "700 to 1350 nm": 1.1}, "mean_interband_ε2_from_800_to_2500_nm": 82}, "ground_state": {"method": "r²SCAN", "program": "dft", "energy_above_hull_meV_per_atom": 66, "magnetic_order": "none"}, "notes_on_the_results": {"notes": ["The free electrons' plasma energy is 9.89 eV (10.1 along a, 9.7 along b and 9.9 along c). With the transitions between bands, the lowest plasmon lies at 15.06 eV, where the mean ε₁ rises through zero and ε₂, with the free electrons' part, is 0.04.", "Up to 8 eV, the mean ε₂ of the transitions between bands has a local peak of 47 at 1.8 eV. It is already over 1 at 0.3 eV, the lowest energy that is looked at, so no onset is given. A clear window, in which it stays under 1 just above the plasmon, is looked for only where the plasmon lies under 5 eV.", "The absorption of a small sphere of it in water has no strong, clear peak between 0.5 and 5 eV, but rises to 25 μm² per μm³ by 5 eV. The sphere's plasmon needs ε₁ near −3.5 and a small ε₂."]}, "run_times": {"this_property": ["r²SCAN single point with independent-particle optics (8 atoms, 448 k-points, 112-point k-mesh for the optics, 64 bands, k·p interpolation between the k-points): 1.7 min on 4 vCPUs (AMD EPYC)."]}}